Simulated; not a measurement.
{"property": "binding energies and charge levels of a defect pair", "host": "silicon", "formula": "Si", "space_group": "Fd-3m", "defect": "Ge on a site of Si next to Te on a site of Si", "symbol": "Ge_Si–Te_Si", "method": "The defects' values and the gaps are calculated by DFT, and not measured. The main ones are the hybrid HSE06's, with r²SCAN's beside them where those were obtained. The program is the DFT code, a plane-wave PAW code, at 420 eV, with one mean-value k-point in each supercell. In every functional the cell is held at r²SCAN's lattice, and the host's sites and the distances between them are r²SCAN's. At each charge r²SCAN relaxed many starts in the small cell (sites, bonds made or broken, spins and random moves), and the best of those in the main cell. HSE06 then relaxed the best few at the charges that might be stable, with further starts where a carrier might settle on one atom. In the main cell the lowest states' energies add r²SCAN's change from that k-point to a 2×2×2 mesh. Charged cells have Kumagai and Oba's correction (Phys. Rev. B 89, 195205), by our own code, with the static permittivity. Band edges are the perfect crystal's in the same functional, a hybrid's from a coarse mesh plus r²SCAN's change to a fine one, and they aren't shifted to the measured gap. As a check of the size, r²SCAN's lowest structures were relaxed again in the large cell. There is no spin–orbit coupling, dispersion term or vibrational energy. Each run's spin is collinear and fixed. Open shells with no net spin were tried only on dangling bonds in a covalent crystal, or where some moments had turned over by themselves. Holes on separate anions were mostly tried only with parallel spins, so their net spin is undecided.", "known_error": "Against 60 measured levels of pairs, most of them in Si and none a deep one in an oxide, this method's HSE06 missed by 0.09 eV on average and by at most 0.42, so close levels or spins may be in the wrong order, and 14 of the 60 came out metastable or at or beyond a band's edge. Against 18 measured binding energies HSE06 missed by 0.21 eV on average and by at most 0.74, nearly always binding too strongly. Other functionals' values weren't checked against measurements. Levels in wide-gap oxides and nitrides are probably less sure, since they move with the share of exact exchange. The large cell moved about 95% of r²SCAN's levels and bindings by 0.09 eV or less, though it tends to move a layered host's further. Searching 61 defects again, with three times the random moves, found a lower state in HSE06 for 5 of them, by 0.2 to 0.5 eV, and at 7 of 183 stable charges.", "definitions": "The two parts are nearest neighbours of their kinds of site, and an interstitial lies beside its partner or on an atom beside it. A binding energy is the separate parts' energy less the pair's, so it's positive where they attract. At a fixed charge the parts share it in the cheapest way that their counted states allow, which may leave a hole (h⁺) or an electron (e⁻) to the crystal. At a given Fermi level each has its own stable charge, and electrons come and go at that level. A neutral defect is the lowest of its neutral state and its charged ones with their carriers given to the crystal, at the band's edge or self-trapped. Each charge has the lowest sites, shape and spin that were found for it, so a level may join states on unlike sites. Levels are thermodynamic. Stable charges, structures and unlabelled values are HSE06's. A level at or just beyond an edge is of a localised state, and may lie inside the real gap, above all where HSE06's is too narrow. Another functional's values are for the same charges, from its own valence band, and may lie outside its own gap. They're left out where no such state was obtained in it, or its lowest isn't counted. A state isn't counted if a carrier has over 30% of its weight spread on the far half of the atoms, so shallow, hydrogen-like levels are missing, and such a donor or acceptor shows as charged across the gap. Nor is one in which the host breaks down at an extreme charge, by joining its anions with more holes than the parts bring or by further atoms leaving their sites, though most that have a milder charge's shape do count, as do most pairs with v_O at +2. Such states weren't searched in full. A state's energy is its cell's less the perfect cell's, with its electrons exchanged at the valence band's top and no reservoir for its atoms. Its nearest atoms are in Å from its middle. An atom's moment is the spin in its share of the cell, which can be a neighbour's dangling bond's. A small v is a vacancy.", "notes_with_values_in_HSE06_unless_they_name_another_method": [], "band_gap_eV": {"HSE06": 1.14, "r2SCAN": 0.77}, "binding_energies": {"at_fixed_charge": [{"reaction": "Ge_Si(0) + Te_Si(+2) → Ge_Si–Te_Si(+2)", "binding_eV": {"HSE06": 0.07, "r2SCAN": 0.06, "r2SCAN_in_the_large_cell": 0.07}}, {"reaction": "Ge_Si(0) + Te_Si(+1) → Ge_Si–Te_Si(+1)", "binding_eV": {"HSE06": 0.05, "r2SCAN": 0.04, "r2SCAN_in_the_large_cell": 0.05}}, {"reaction": "Ge_Si(0) + Te_Si(0) → Ge_Si–Te_Si(0)", "binding_eV": {"HSE06": 0.04, "r2SCAN": 0.04, "r2SCAN_in_the_large_cell": 0.04}}], "by_fermi_level_in_HSE06": [{"fermi_level": "the valence band's top", "reaction": "Ge_Si(0) + Te_Si(+2) → Ge_Si–Te_Si(+2)", "binding_eV": {"HSE06": 0.07}}, {"fermi_level": "mid-gap", "reaction": "Ge_Si(0) + Te_Si(+2) → Ge_Si–Te_Si(+2)", "binding_eV": {"HSE06": 0.07}}, {"fermi_level": "the conduction band's bottom", "reaction": "Ge_Si(0) + Te_Si(0) → Ge_Si–Te_Si(0)", "binding_eV": {"HSE06": 0.04}}], "between_neutral_defects_in_HSE06": {"binding_eV": {"HSE06": 0.04}, "with_their_carriers_in_the_crystal": []}, "further_apart_in_r2SCAN": {"charge": 2, "about": "Some pairings beyond nearest neighbours, on the nearest pair's kinds of site, each relaxed once at its spin, with no search. A negative energy means that it's bound more strongly.", "pairings": [{"sites_apart_Å": 3.85, "energy_above_the_nearest_pair_eV": {"r2SCAN": 0.06}}, {"sites_apart_Å": 4.52, "energy_above_the_nearest_pair_eV": {"r2SCAN": 0.05}}, {"sites_apart_Å": 5.45, "energy_above_the_nearest_pair_eV": {"r2SCAN": 0.05}}]}}, "stable_charges_in_HSE06": [2, 1, 0], "charge_transition_levels": [{"transition": "(+2/+1)", "above_valence_band_eV": {"HSE06": 0.76, "r2SCAN": 0.42, "r2SCAN_in_the_large_cell": 0.43}, "below_conduction_band_in_HSE06_eV": 0.39}, {"transition": "(+1/0)", "above_valence_band_eV": {"HSE06": 1.02, "r2SCAN": 0.68, "r2SCAN_in_the_large_cell": 0.67}, "below_conduction_band_in_HSE06_eV": 0.13}], "parts_alone": {"Ge_Si": {"stable_charges_in_HSE06": [0], "charge_transition_levels": []}, "Te_Si": {"stable_charges_in_HSE06": [2, 1, 0], "charge_transition_levels": [{"transition": "(+2/+1)", "above_valence_band_eV": {"HSE06": 0.74, "r2SCAN": 0.4, "r2SCAN_in_the_large_cell": 0.4}, "below_conduction_band_in_HSE06_eV": 0.41}, {"transition": "(+1/0)", "above_valence_band_eV": {"HSE06": 1.01, "r2SCAN": 0.68, "r2SCAN_in_the_large_cell": 0.66}, "below_conduction_band_in_HSE06_eV": 0.13}]}}, "states": [{"method": "HSE06, with r²SCAN's change to the finer mesh in its energy", "charge": 2, "stable_for_fermi_levels_eV": [0.0, 0.76], "net_spin_μB": 0, "structure": "One Ge lies 0.30 Å from a 4-fold site of Si, with 3 Si at 2.39 Å and 1 Te at 2.69 Å. One Te lies on a 4-fold site of Si, with 3 Si at 2.61 Å and 1 Ge at 2.69 Å. Those two atoms are 2.69 Å apart.", "energy_eV": {"HSE06": -10007.052}, "of_which_Kumagai_Oba_correction_eV": 0.556, "nearest_atoms": ["Ge -0.78 0.77 0.78", "Te 0.78 -0.77 -0.78", "Si -2.03 2.03 -0.82", "Si -2.03 -0.82 2.03", "Si 0.82 2.03 2.03", "Si 2.27 -2.28 0.75", "Si 2.28 0.75 -2.28", "Si -0.75 -2.28 -2.27"]}, {"method": "HSE06, with r²SCAN's change to the finer mesh in its energy", "charge": 1, "stable_for_fermi_levels_eV": [0.76, 1.02], "net_spin_μB": 1, "structure": "One Ge lies 0.35 Å from a 4-fold site of Si, with 3 Si at 2.37 to 2.38 Å and 1 Te at 2.73 Å. One Te lies on a 4-fold site of Si, with 3 Si at 2.62 to 2.64 Å and 1 Ge at 2.73 Å. Those two atoms are 2.73 Å apart. Its largest moments, in μB, are 0.11 on Ge, 0.10 on Si and 0.10 on Si.", "energy_eV": {"HSE06": -10006.295}, "of_which_Kumagai_Oba_correction_eV": 0.186, "nearest_atoms": ["Ge 0.78 -0.80 -0.78", "Te -0.78 0.80 0.78", "Si 2.02 -2.02 0.83", "Si -0.83 -2.02 -2.02", "Si 2.01 0.82 -2.01", "Si -2.29 -0.72 2.29", "Si 0.74 2.31 2.32", "Si -2.33 2.31 -0.74"]}, {"method": "HSE06, with r²SCAN's change to the finer mesh in its energy", "charge": 0, "stable_for_fermi_levels_eV": [1.02, 1.14], "net_spin_μB": 0, "structure": "One Ge lies 0.40 Å from a 4-fold site of Si, with 3 Si at 2.36 to 2.38 Å and 1 Te at 2.76 Å. One Te lies on a 4-fold site of Si, with 3 Si at 2.62 to 2.66 Å and 1 Ge at 2.76 Å. Those two atoms are 2.76 Å apart.", "energy_eV": {"HSE06": -10005.278}, "of_which_Kumagai_Oba_correction_eV": 0, "nearest_atoms": ["Ge -0.78 0.82 0.78", "Te 0.78 -0.82 -0.78", "Si -2.00 2.01 -0.85", "Si 0.85 2.01 2.00", "Si -1.99 -0.83 1.99", "Si 2.29 0.70 -2.29", "Si 2.37 -2.33 0.73", "Si -0.73 -2.33 -2.37"]}], "search": {"charges_tried": [-2, -1, 0, 1, 2, 3, 4], "r2SCAN_relaxations_in_the_small_cell": 234, "r2SCAN_relaxations_in_the_main_cell": 7, "HSE06_relaxations": 3}, "host_crystal": {"lattice": "relaxed in r²SCAN", "primitive_cell_Å": ["0.0000 2.7221 -2.7221", "-2.7221 -2.7221 0.0000", "0.0000 2.7221 2.7221"], "atoms_Å": ["Si -2.0415 0.6805 -2.0416", "Si -0.6805 2.0416 2.0416"], "static_permittivity_in_r2SCAN_xx_yy_zz": [11.7, 11.7, 11.7], "supercells": {"small": {"atoms": 64, "nearest_image_Å": 10.9}, "main": {"atoms": 216, "nearest_image_Å": 16.3, "matrix": [[-3, -6, -3], [-3, 0, 3], [-3, 0, -3]], "k_point": [0.23, -0.23, -0.25]}, "large": {"atoms": 512, "nearest_image_Å": 21.8}}}, "run_times": ["search of many r²SCAN relaxations, four at a time, in the small cell, 10 runs (64 atoms): 311 to 953 s each on 16 vCPUs (AMD EPYC, Intel Xeon).", "r²SCAN relaxation, in the main cell, 11 runs: 70 to 227 s each on 8 vCPUs (AMD EPYC).", "HSE06 band edges, in the primitive cell (2 atoms): 7 s on 32 vCPUs (AMD EPYC).", "r²SCAN band edges, in the primitive cell, 2 runs (2 atoms): 6 to 14 s each on 32 vCPUs (AMD EPYC).", "HSE06 relaxation, in the main cell, 4 runs: 7 to 16 s each on one H100.", "r²SCAN single point, in the main cell on 2×2×2 k-points, 10 runs: 87 to 327 s each on 16 vCPUs (AMD EPYC).", "r²SCAN single point, in the main cell, 3 runs: 63 to 129 s each on 8 vCPUs (AMD EPYC).", "r²SCAN relaxation, in the large cell: 113 s on 32 vCPUs (AMD EPYC).", "r²SCAN relaxation, in the large cell, 3 runs: 9 to 16 s each on one H100."]}